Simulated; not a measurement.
{"formula": "MnCo3Ge2", "space_group": "P-3m1", "property": "Bader charges", "method": {"name": "r²SCAN, with Bader's analysis of the density", "program": "our DFT code", "known_error": "In our tests on over 100 crystals, our DFT code's and VASP's mean charges of an element differed by 0.01 e in the median, and by about 0.3 e at most, in perchlorates, where our DFT code's match a calculation with all the electrons."}, "notes": ["Sites are numbered by element in the order of the structure's list, and are given only where an element's atoms differ by 0.05 e or more.", "A Bader charge is not an oxidation state: in a salt it's usually smaller, and in an alloy it also counts how the atoms share the space.", "Our own script averages the atoms' charges, and gives any maximum of the density on a bond between two like atoms of a non-metal or metalloid to those atoms.", "Electrons between the atoms, as in an electride, count as an atom's unless the density has a maximum there.", "The remaining notes are on the crystal's structure and ground state.", "r²SCAN puts the magnetic metals Cr, Fe and Co too low in energy beside many of their compounds, so one that has been made can seem unstable, most of all where that element is among its competing phases.", "r²SCAN can give a metal moments that are too large, or that the real one lacks, and can choose the wrong order."], "structure": {"cell": {"a": 4.023, "c": 10.052}, "sites": [["Mn", "2d", "1/3", "2/3", 0.1664], ["Co", "2c", 0, 0, 0.2531], ["Co", "2d", "1/3", "2/3", 0.4207], ["Co", "2d", "1/3", "2/3", 0.9203], ["Ge", "1a", 0, 0, 0], ["Ge", "1b", 0, 0, 0.5], ["Ge", "2d", "1/3", "2/3", 0.6815]], "relaxed_in": "r²SCAN", "starting_structure": "a calculated one from the Alexandria database"}, "values": {"mean_charges_e": {"Mn": 0.62, "Co": -0.2, "Ge": -0.01}, "charges_of_unlike_sites_e": {"Co1": -0.23, "Co2": -0.13, "Co3": -0.25, "Ge1": -0.09, "Ge2": 0.1, "Ge3": -0.02}, "mean_basin_volumes_Å3": {"Mn": 10.0, "Co": 11.4, "Ge": 13.2}}, "ground_state": {"method": "r²SCAN", "program": "our DFT code", "energy_above_hull_meV_per_atom": 52, "magnetic_order": "ferromagnetic"}, "run_times": {"this_property": ["Our DFT code, r²SCAN single point with Bader charges (12 atoms, 576 k-points, spin-polarised): 42 s on 16 vCPUs (AMD EPYC)."]}}